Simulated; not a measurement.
{"formula": "K2MnV2O7", "space_group": "P-42_1m", "property": "dielectric response", "method": {"name": "r²SCAN+U (U = 1.7 eV on Mn and 1 eV on V) finite displacements for the vibrations and the Born charges, by forces and Berry phases, and HSE06 perturbation theory for the electronic permittivity, at 0 K, in its magnetic order", "program": "dft", "known_error": "In our tests of this method on magnetic insulators in which HSE06 gave a value, most of them with a U, the electronic permittivity was typically 5% from the measured one (12 crystals, whose mean errors reached 10%), and the static one typically 7% (15, many measured at room temperature, whose mean errors reached 21%)."}, "notes": ["Perturbation theory here doesn't take r²SCAN with spin, so the electronic permittivity is HSE06's, on the same structure.", "The indices and the reflectance, at normal incidence, hold well below the gap and above the vibrations, and the polarisability is by Clausius and Mossotti's relation. A single permittivity is a mean over directions, and the single index and the reflectance follow from the mean electronic permittivity. The principal indices are listed lowest first, and the birefringence is their spread.", "Tensors have x along a and y in the plane of a and b, and a Born tensor is that of the atom at its site's listed position, with a row for each direction of the field. An element's sites are numbered in the structure's order.", "The listed frequencies are harmonic, at Γ and transverse, with each degenerate set given once. Stability away from Γ wasn't calculated.", "The static permittivity is for a cell that keeps its shape, so it leaves out any part from a piezoelectric strain.", "The remaining notes are on the crystal's structure and ground state.", "In our tests on oxides of divalent Mn or Ni, the gap in r²SCAN with a U was mostly too narrow, by up to 1.8 eV.", "r²SCAN+U can choose the wrong magnetic order, or give one to a crystal that really has none."], "structure": {"cell": {"a": 8.607, "c": 5.527}, "sites": [["K", "4e", 0.1612, 0.6612, 0.4904], ["Mn", "2a", 0, 0, 0], ["V", "4e", 0.3597, 0.8597, 0.0566], ["O", "2c", 0, 0.5, 0.8401], ["O", "4e", 0.3549, 0.8549, 0.7582], ["O", "8f", 0.0877, 0.1852, 0.8215]], "relaxed_in": "r²SCAN+U (U = 1.7 eV on Mn and 1 eV on V)", "starting_structure": "a calculated one from the Materials Project"}, "values": {"static_permittivity": 6.69, "electronic_permittivity": 2.89, "ionic_permittivity": 3.8, "refractive_index": 1.7, "principal_refractive_indices": [1.592, 1.75, 1.75], "birefringence": 0.158, "reflectance_below_the_gap": 0.067, "electronic_polarisability_Å3_per_formula_unit": 18.9, "static_permittivity_tensor": [[7.32, 0, 0], [0, 7.32, 0], [0, 0, 5.43]], "electronic_permittivity_tensor": [[3.06, 0, 0], [0, 3.06, 0], [0, 0, 2.53]], "born_charges_e": [{"site": "K", "mean": 1.21, "tensor": [[1.08, 0.2, -0.11], [0.2, 1.08, -0.11], [0.05, 0.05, 1.45]]}, {"site": "Mn", "mean": 2.26, "tensor": [[2.89, -0.16, 0], [0.16, 2.89, 0], [0, 0, 1.01]]}, {"site": "V", "mean": 3.43, "tensor": [[3.76, 0.21, -0.03], [0.21, 3.76, -0.03], [-0.1, -0.1, 2.79]]}, {"site": "O1", "mean": -2.08, "tensor": [[-2.69, 2.06, 0], [2.06, -2.69, 0], [0, 0, -0.88]]}, {"site": "O2", "mean": -1.28, "tensor": [[-0.75, -0.11, 0.03], [-0.11, -0.75, 0.03], [-0.04, -0.04, -2.35]]}, {"site": "O3", "mean": -1.72, "tensor": [[-1.17, -0.61, -0.16], [-0.67, -3.02, -0.53], [-0.12, -0.42, -0.98]]}], "infrared_active_frequencies_cm-1": [54, 88, 95, 102, 107, 115, 139, 140, 161, 172, 186, 216, 240, 259, 287, 338, 351, 365, 413, 442, 460, 527, 768, 824, 870, 875, 917, 927], "permittivity_that_each_adds": [0.01, 0.54, 0.19, 0.1, 0.44, 0.55, 0.12, 0.0, 0.04, 0.25, 0.22, 0.07, 0.06, 0.0, 0.18, 0.13, 0.0, 0.01, 0.09, 0.03, 0.01, 0.01, 0.41, 0.23, 0.03, 0.01, 0.0, 0.09], "other_optical_frequencies_cm-1": [59, 71, 87, 97, 98, 110, 114, 129, 176, 190, 220, 223, 311, 313, 342, 378, 382, 456, 518, 812, 869, 909, 928], "highest_polar_longitudinal_frequency_cm-1": 981}, "ground_state": {"method": "r²SCAN+U", "program": "dft", "energy_above_hull_meV_per_atom": 0, "magnetic_order": "antiferromagnetic"}, "notes_on_the_results": {"notes": ["Of the 3.80 that the ions add to the mean permittivity, 0.55 comes from the vibration at 115 cm⁻¹ (kinetic energy 66% O and 22% Mn), 0.54 from that at 88 cm⁻¹ (57% K, 24% O and 15% V) and 0.44 from that at 107 cm⁻¹ (58% K, 25% O and 15% Mn). The polar vibrations' mean frequency, weighted by what each adds and taken over inverse squares, is 134 cm⁻¹.", "The lowest optical vibration's kinetic energy is 52% O, 17% K, 17% V and 14% Mn, and the highest one's 75% O and 25% V.", "For comparison, the crystal was relaxed again and calculated wholly in PBEsol, with a U of 3.9 eV on Mn and 2.4 eV on V. Its volume there is 0.1% smaller. Its gap on the k-mesh is then 2.62 eV. That gives a mean electronic permittivity of 3.13 and a static one of 7.51, with the lowest vibration at 49 cm⁻¹. That relaxation, and any run in PBEsol with phonons or Berry phases, count in this record's times, but not in its values."]}, "run_times": {"this_property": ["r²SCAN+U finite-difference Γ-point phonons with their ground state (24 atoms, 54 k-points, spin-polarised): 28 s on one H100 GPU.", "r²SCAN+U single point with Berry-phase polarisation, 24 runs (24 atoms, 96 k-points, spin-polarised): 46 s to 5.5 min each on 4 vCPUs, summing to 58 min.", "HSE06 single point (24 atoms, 12 k-points, spin-polarised): 30 s on 16 vCPUs (AMD EPYC).", "HSE06 DFPT permittivity and Born charges with their ground state (24 atoms, 12 k-points, further k-points of its own for the field's response, spin-polarised): 4.1 min on 32 vCPUs (AMD EPYC).", "PBEsol+U single point, 2 runs (24 atoms, spin-polarised): 16 s (24 k-points) and 42 s (90 k-points) on 4 vCPUs (Intel Xeon 6975P-C).", "PBEsol+U relaxation (24 atoms, 24 k-points, spin-polarised, 5 steps): 21 s on 4 vCPUs (AMD EPYC 9R45).", "PBEsol+U single point with band energies, 2 runs (24 atoms, 90 k-points, spin-polarised): 46 s (bands at 27 k-points) and 66 s (bands at 16 k-points) on 4 vCPUs.", "PBEsol+U DFPT Γ-point phonons, permittivity and Born charges with their ground state (24 atoms, 54 k-points, further k-points of its own for the field's response, spin-polarised): 3.3 min on 16 vCPUs (AMD EPYC).", "Together these used 7.3 vCPU-hours and 28 s of an H100."]}}